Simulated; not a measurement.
{"formula": "Sc2IrAl8", "space_group": "P4/mmm", "property": "orbital make-up of the electronic states", "method": {"name": "r²SCAN, with Löwdin's projections of the states", "program": "our DFT code", "known_error": "In our tests on 61 crystals, our DFT code and VASP agreed within 0.05 eV on a centre and 1 point on a share nine times in ten, but another choice of orbitals often changes a share by 10 to 60% of itself, and typically moves a centre by 0.1 eV, or by 0.3 for an early metal's d and 0.7 for a metal's p."}, "notes": ["Our DFT code projects the states on free atoms' orbitals, made orthogonal by Löwdin's method, and our own script averages over energy, so counts and shares are approximate.", "A shell's centre is the mean energy of the middle 80% of its filled states, over all its element's atoms, and its marks are the means around their 10% and 90% points. Its count includes its share of the bonds, so a formally empty shell has one too.", "Energies are from the Fermi level, and states are counted down to −12 eV, or −17 for Sc 3d and Al 3p. A shell may have gaps between its marks, so its centre is a mean and needn't be a level. Weight in a distant band can pull a mark far out, and the centre too.", "Densities of states are of both spins, and are converged to about 5%, except beside narrow peaks and in dips. Those at the Fermi level are averaged over about 0.1 eV, so beside a steep edge they take in its tail.", "The rest of the states lies in shells that aren't named, such as most elements' outer s, or in no orbital, as between the atoms. Most metals' empty p shells aren't projected on, so their neighbours' counts and shares take in part of that weight.", "The d shell of Sc is wide enough to take in part of the neighbours' states, so its weight in the filled states and at the Fermi level can be too high.", "These states are calculated without spin–orbit coupling, which would split Ir 5d."], "values": {"filled_shells": {"Sc 3d": {"electrons_per_atom": 2.2, "centre_eV": -2.16, "lower_mark_eV": -5.4, "upper_mark_eV": -0.4}, "Ir 5d": {"electrons_per_atom": 8.3, "centre_eV": -3.89, "lower_mark_eV": -5.7, "upper_mark_eV": -1.8}, "Al 3p": {"electrons_per_atom": 2.2, "centre_eV": -3.74, "lower_mark_eV": -7.7, "upper_mark_eV": -1.0}}, "states_at_the_fermi_level_per_eV_per_atom": 0.3, "mean_states_per_eV_per_atom_in_ranges_from_the_fermi_level": {"−1.5 to 0 eV": 0.35, "−0.3 to 0 eV": 0.28, "0 to 0.3 eV": 0.3, "0 to 1.5 eV": 0.39}, "shares_at_the_fermi_level_percent": {"Al 3p": 49, "Sc 3d": 31, "Ir 5d": 8, "the rest": 12}, "states_at_the_fermi_level_per_eV_per_atom_of_its_element": {"Sc 3d": 0.5, "Ir 5d": 0.28, "Al 3p": 0.2}}, "structure": {"cell": {"a": 4.166, "c": 10.824}, "sites": [["Sc", "2g", 0, 0, 0.3122], ["Ir", "1a", 0, 0, 0], ["Al", "2e", 0, 0.5, 0.5], ["Al", "2h", 0.5, 0.5, 0.31], ["Al", "4i", 0, 0.5, 0.1269]], "relaxed_in": "r²SCAN", "starting_structure": "a calculated one from the Alexandria database"}, "ground_state": {"method": "r²SCAN", "program": "our DFT code", "energy_above_hull_meV_per_atom": 7, "magnetic_order": "none"}, "notes_on_the_results": {"notes": ["Within 1.5 eV of the Fermi level the density of states, per eV and atom and averaged over about 0.1 eV, is highest (0.61) at +1.45 eV. Within 1.5 eV of the Fermi level it is lowest (0.26) at −0.30 eV."]}, "run_times": {"this_property": ["Our DFT code, r²SCAN single point with density of states (11 atoms, 324 k-points, 1,536-point k-mesh for the density of states): 17 s on 16 vCPUs (AMD EPYC)."]}}